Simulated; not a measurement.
{"series": "XPS shifts: oxygen vacancies in amorphous InGaZnO₄", "what_changes": "its density, by the room that its melt was given", "about": "These values are gathered from the members' own records, and the series may have further members that aren't given here. A pair of members is compared in the methods that have both. The methods disagree on it if two put it in opposite orders, each by more than any stated margin, and it's otherwise too close to tell if one is within that margin. Signs are counted likewise. A percentage is null where the mean size is within the margin. Agreement between methods doesn't show that they're right.", "quantities": [{"quantity": "the mean over a film of the Ga 2p shift of a metal with a share of the trapped electrons at charge 0, with the hole, in eV", "methods_and_checks": ["Plane-wave PAW DFT in VASP 6.6.1, with the potentials In_d, Ga_d_GW, Zn, O and H, at 450 eV, in a periodic amorphous cell of about 72 metal atoms, made self-consistent at the one k-point (¼, ¼, ¼). Each run begins with a rough one in PBEsol, which in a charged cell gives a BRMIX warning, as it starts from neutral atoms. Every run is a single point at a structure that r²SCAN relaxed in our DFT code, in a cell that a learned potential had quenched. A defect's structure is a minimum from a search about one site. It needn't be the lowest there, nor its charge the stable one. The cell has one defect for about 100 O, and a uniform background cancels any charge. Its O are matched to the perfect film's by the least movement, which also names any vacant site, and a distance from the defect is from the nearest of that site and its H. r²SCAN and LAK are meta-GGAs, and HSE06 is a screened hybrid. A shift is a core electron's binding energy, as XPS sees it, less its element's mean in the perfect cell. An initial-state shift has no hole, and is that of the depth of r²SCAN's 1s level, for the metals too. A shift with the hole comes from the cost in total energy of taking an electron from one atom's O 1s, In 3d, Ga 2p or Zn 2p shell and out of the cell, while the valence electrons relax, without spin, and the atoms and the other core electrons are held. That cost less the 1s level's depth is set against its mean over eight O, or two atoms of that metal, drawn at random from the perfect cell, and the difference is added to the initial-state shift. A defect's cell is aligned with the perfect one on the levels of the half of the atoms that lie furthest from the defect. The atoms described are any hydroxyl's O, the nearest metal to any H on metal and, where electrons are trapped, the nearby metal or pair of metals whose spheres gain most s electrons in r²SCAN. Beside an H, those must also match the metals that hold the electrons in our DFT code. If that leaves no O or no metal, the most changed one is added, which is that within 4 Å whose 1s level the defect moves most, up or down. In, Ga and Zn count as bonded to O within 2.65, 2.35 and 2.5 Å, and to H within 2.45, 2.2 and 2.25, and H to O within 1.3. An initial-state shift can have the wrong sign beside a defect: in our first 450 or so defects, r²SCAN's hole added 0.4 to 1.0 eV at a hydroxyl, and took 0.3 to 1.0 eV from a metal with trapped electrons, 0.2 ± 0.1 from a hydride's metal and 0.1 ± 0.2 from an O beside a vacancy. Beside a charged defect that was alone, with no free carriers, the shifts would be roughly 0.2 eV higher for each positive charge and lower for each negative one, which can be 100% of them, and that isn't added. The few drawn atoms leave the zero of the shifts with a hole unsure by about 0.04 eV, or 8% of a shift of 0.5 eV. In five defects' cells, a cutoff of 600 eV or four k-points moved r²SCAN's shifts by at most 0.01 eV, or 2% of their mean size. Between gases, such shifts were within about 5% of those of PySCF with all electrons, though each metal had only two or three gases. No larger cell was tried, and no second code has repeated a film. Against hydroxyls' measured O 1s shifts in eight crystalline hydroxides and oxyhydroxides, r²SCAN's were 14% (0.16 eV) off on average, mostly too small, which passes our bar of 25%. LAK's and HSE06's were 12% off. In amorphous InGaZnO₄, ZnGa₂O₄ and ZnAl₂O₄, seven separations of O 1s from a metal's line, less the same in that metal's own oxide, were 92% (0.23 eV) off in r²SCAN, which misses that bar, though the sources themselves scatter by 0.1 to 0.3 eV. The shifts of metal–metal bonds in GaSe and InSe had the right sign and were 33% too small, but are too few for a test. No shift at a vacancy or a hydride was checked. Sites with no such form, which can be most of them, give no value. Two sites that lead to one form count once, and a quantity is over those that have it in all its methods. The methods share their atoms, so they can agree on a difference that is only the sample's scatter."], "members": [{"member": "5.84 g/cm³, cooled at 10 K/ps", "note": "Over 36 values, with a standard error of about 0.05. In 5, the form leaves a lasting rearrangement of the film. In 3, the form is shallow in r²SCAN, and may ionise in a larger cell.", "r²SCAN": -0.42, "LAK": -0.46, "HSE06": -0.47}, {"member": "5.53 g/cm³, cooled at 10 K/ps", "note": "Over 22 values, with a standard error of about 0.07. In 2, the form leaves a lasting rearrangement of the film. In 1, the form is shallow in r²SCAN, and may ionise in a larger cell.", "r²SCAN": -0.52, "LAK": -0.54, "HSE06": -0.56}, {"member": "5.24 g/cm³, cooled at 10 K/ps", "note": "Over 26 values, with a standard error of about 0.05. In 2, the form leaves a lasting rearrangement of the film. In 1, the form relaxes to another structure in HSE06.", "r²SCAN": -0.34, "LAK": -0.35, "HSE06": -0.38}, {"member": "4.75 g/cm³, cooled at 10 K/ps", "note": "Over 17 values, with a standard error of about 0.08. In 1, the form relaxes to another structure in HSE06. In 1, the form lies over another that a wider search found at its site. In 3, the form leaves a lasting rearrangement of the film.", "r²SCAN": -0.46, "LAK": -0.46, "HSE06": -0.49}], "agreement": {"margin": 0.11, "all methods": {"on_each_member's_sign": {"agree": 4, "disagree": 0}, "on_each_pair's_order": {"agree": 1, "disagree": 0, "too_close_to_tell": 5}}, "LAK against r²SCAN": {"on_each_member's_sign": {"agree": 4, "disagree": 0}, "on_each_pair's_order": {"agree": 1, "disagree": 0, "too_close_to_tell": 5}, "mean_difference": -0.0175, "mean_absolute_difference_as_percent_of_the_mean_size": 4.0, "mean_absolute_difference_in_changes_between_members_as_percent_of_their_mean_size": null}, "HSE06 against r²SCAN": {"on_each_member's_sign": {"agree": 4, "disagree": 0}, "on_each_pair's_order": {"agree": 1, "disagree": 0, "too_close_to_tell": 5}, "mean_difference": -0.04, "mean_absolute_difference_as_percent_of_the_mean_size": 9.2, "mean_absolute_difference_in_changes_between_members_as_percent_of_their_mean_size": null}}}, {"quantity": "the mean over a film of the Ga 2p shift of the most changed metal within 4 Å at charge +2, with the hole, in eV", "methods_and_checks": ["Plane-wave PAW DFT in VASP 6.6.1, with the potentials In_d, Ga_d_GW, Zn, O and H, at 450 eV, in a periodic amorphous cell of about 72 metal atoms, made self-consistent at the one k-point (¼, ¼, ¼). Each run begins with a rough one in PBEsol, which in a charged cell gives a BRMIX warning, as it starts from neutral atoms. Every run is a single point at a structure that r²SCAN relaxed in our DFT code, in a cell that a learned potential had quenched. A defect's structure is a minimum from a search about one site. It needn't be the lowest there, nor its charge the stable one. The cell has one defect for about 100 O, and a uniform background cancels any charge. Its O are matched to the perfect film's by the least movement, which also names any vacant site, and a distance from the defect is from the nearest of that site and its H. r²SCAN and LAK are meta-GGAs, and HSE06 is a screened hybrid. A shift is a core electron's binding energy, as XPS sees it, less its element's mean in the perfect cell. An initial-state shift has no hole, and is that of the depth of r²SCAN's 1s level, for the metals too. A shift with the hole comes from the cost in total energy of taking an electron from one atom's O 1s, In 3d, Ga 2p or Zn 2p shell and out of the cell, while the valence electrons relax, without spin, and the atoms and the other core electrons are held. That cost less the 1s level's depth is set against its mean over eight O, or two atoms of that metal, drawn at random from the perfect cell, and the difference is added to the initial-state shift. A defect's cell is aligned with the perfect one on the levels of the half of the atoms that lie furthest from the defect. The atoms described are any hydroxyl's O, the nearest metal to any H on metal and, where electrons are trapped, the nearby metal or pair of metals whose spheres gain most s electrons in r²SCAN. Beside an H, those must also match the metals that hold the electrons in our DFT code. If that leaves no O or no metal, the most changed one is added, which is that within 4 Å whose 1s level the defect moves most, up or down. In, Ga and Zn count as bonded to O within 2.65, 2.35 and 2.5 Å, and to H within 2.45, 2.2 and 2.25, and H to O within 1.3. An initial-state shift can have the wrong sign beside a defect: in our first 450 or so defects, r²SCAN's hole added 0.4 to 1.0 eV at a hydroxyl, and took 0.3 to 1.0 eV from a metal with trapped electrons, 0.2 ± 0.1 from a hydride's metal and 0.1 ± 0.2 from an O beside a vacancy. Beside a charged defect that was alone, with no free carriers, the shifts would be roughly 0.2 eV higher for each positive charge and lower for each negative one, which can be 100% of them, and that isn't added. The few drawn atoms leave the zero of the shifts with a hole unsure by about 0.04 eV, or 8% of a shift of 0.5 eV. In five defects' cells, a cutoff of 600 eV or four k-points moved r²SCAN's shifts by at most 0.01 eV, or 2% of their mean size. Between gases, such shifts were within about 5% of those of PySCF with all electrons, though each metal had only two or three gases. No larger cell was tried, and no second code has repeated a film. Against hydroxyls' measured O 1s shifts in eight crystalline hydroxides and oxyhydroxides, r²SCAN's were 14% (0.16 eV) off on average, mostly too small, which passes our bar of 25%. LAK's and HSE06's were 12% off. In amorphous InGaZnO₄, ZnGa₂O₄ and ZnAl₂O₄, seven separations of O 1s from a metal's line, less the same in that metal's own oxide, were 92% (0.23 eV) off in r²SCAN, which misses that bar, though the sources themselves scatter by 0.1 to 0.3 eV. The shifts of metal–metal bonds in GaSe and InSe had the right sign and were 33% too small, but are too few for a test. No shift at a vacancy or a hydride was checked. Sites with no such form, which can be most of them, give no value. Two sites that lead to one form count once, and a quantity is over those that have it in all its methods. The methods share their atoms, so they can agree on a difference that is only the sample's scatter."], "members": [{"member": "5.84 g/cm³, cooled at 10 K/ps", "note": "Over 11 values, with a standard error of about 0.12. In 5, the form leaves a lasting rearrangement of the film. In 1, the form lies over another that a wider search found at its site.", "r²SCAN": 0.49, "LAK": 0.49, "HSE06": 0.54}, {"member": "5.53 g/cm³, cooled at 10 K/ps", "note": "Over 10 values, with a standard error of about 0.11. In 2, the form leaves a lasting rearrangement of the film. In 1, the form lies over another that a wider search found at its site.", "r²SCAN": 0.53, "LAK": 0.53, "HSE06": 0.57}, {"member": "5.24 g/cm³, cooled at 10 K/ps", "note": "Over 8 values, with a standard error of about 0.26. In 4, the form leaves a lasting rearrangement of the film. In 1, the form lies over another that a wider search found at its site.", "r²SCAN": 0.5, "LAK": 0.5, "HSE06": 0.55}, {"member": "4.75 g/cm³, cooled at 10 K/ps", "note": "Over 8 values, with a standard error of about 0.19. In 3, the form lies over another that a wider search found at its site. In 3, the form leaves a lasting rearrangement of the film.", "r²SCAN": 0.45, "LAK": 0.45, "HSE06": 0.49}], "agreement": {"margin": 0.36, "all methods": {"on_each_member's_sign": {"agree": 4, "disagree": 0}, "on_each_pair's_order": {"agree": 0, "disagree": 0, "too_close_to_tell": 6}}, "LAK against r²SCAN": {"on_each_member's_sign": {"agree": 4, "disagree": 0}, "on_each_pair's_order": {"agree": 0, "disagree": 0, "too_close_to_tell": 6}, "mean_difference": 0.0, "mean_absolute_difference_as_percent_of_the_mean_size": 0.0, "mean_absolute_difference_in_changes_between_members_as_percent_of_their_mean_size": null}, "HSE06 against r²SCAN": {"on_each_member's_sign": {"agree": 4, "disagree": 0}, "on_each_pair's_order": {"agree": 0, "disagree": 0, "too_close_to_tell": 6}, "mean_difference": 0.045, "mean_absolute_difference_as_percent_of_the_mean_size": 9.1, "mean_absolute_difference_in_changes_between_members_as_percent_of_their_mean_size": null}}}, {"quantity": "the mean over a film of the In 3d shift of a metal with a share of the trapped electrons at charge 0, with the hole, in eV", "methods_and_checks": ["Plane-wave PAW DFT in VASP 6.6.1, with the potentials In_d, Ga_d_GW, Zn, O and H, at 450 eV, in a periodic amorphous cell of about 72 metal atoms, made self-consistent at the one k-point (¼, ¼, ¼). Each run begins with a rough one in PBEsol, which in a charged cell gives a BRMIX warning, as it starts from neutral atoms. Every run is a single point at a structure that r²SCAN relaxed in our DFT code, in a cell that a learned potential had quenched. A defect's structure is a minimum from a search about one site. It needn't be the lowest there, nor its charge the stable one. The cell has one defect for about 100 O, and a uniform background cancels any charge. Its O are matched to the perfect film's by the least movement, which also names any vacant site, and a distance from the defect is from the nearest of that site and its H. r²SCAN and LAK are meta-GGAs, and HSE06 is a screened hybrid. A shift is a core electron's binding energy, as XPS sees it, less its element's mean in the perfect cell. An initial-state shift has no hole, and is that of the depth of r²SCAN's 1s level, for the metals too. A shift with the hole comes from the cost in total energy of taking an electron from one atom's O 1s, In 3d, Ga 2p or Zn 2p shell and out of the cell, while the valence electrons relax, without spin, and the atoms and the other core electrons are held. That cost less the 1s level's depth is set against its mean over eight O, or two atoms of that metal, drawn at random from the perfect cell, and the difference is added to the initial-state shift. A defect's cell is aligned with the perfect one on the levels of the half of the atoms that lie furthest from the defect. The atoms described are any hydroxyl's O, the nearest metal to any H on metal and, where electrons are trapped, the nearby metal or pair of metals whose spheres gain most s electrons in r²SCAN. Beside an H, those must also match the metals that hold the electrons in our DFT code. If that leaves no O or no metal, the most changed one is added, which is that within 4 Å whose 1s level the defect moves most, up or down. In, Ga and Zn count as bonded to O within 2.65, 2.35 and 2.5 Å, and to H within 2.45, 2.2 and 2.25, and H to O within 1.3. An initial-state shift can have the wrong sign beside a defect: in our first 450 or so defects, r²SCAN's hole added 0.4 to 1.0 eV at a hydroxyl, and took 0.3 to 1.0 eV from a metal with trapped electrons, 0.2 ± 0.1 from a hydride's metal and 0.1 ± 0.2 from an O beside a vacancy. Beside a charged defect that was alone, with no free carriers, the shifts would be roughly 0.2 eV higher for each positive charge and lower for each negative one, which can be 100% of them, and that isn't added. The few drawn atoms leave the zero of the shifts with a hole unsure by about 0.04 eV, or 8% of a shift of 0.5 eV. In five defects' cells, a cutoff of 600 eV or four k-points moved r²SCAN's shifts by at most 0.01 eV, or 2% of their mean size. Between gases, such shifts were within about 5% of those of PySCF with all electrons, though each metal had only two or three gases. No larger cell was tried, and no second code has repeated a film. Against hydroxyls' measured O 1s shifts in eight crystalline hydroxides and oxyhydroxides, r²SCAN's were 14% (0.16 eV) off on average, mostly too small, which passes our bar of 25%. LAK's and HSE06's were 12% off. In amorphous InGaZnO₄, ZnGa₂O₄ and ZnAl₂O₄, seven separations of O 1s from a metal's line, less the same in that metal's own oxide, were 92% (0.23 eV) off in r²SCAN, which misses that bar, though the sources themselves scatter by 0.1 to 0.3 eV. The shifts of metal–metal bonds in GaSe and InSe had the right sign and were 33% too small, but are too few for a test. No shift at a vacancy or a hydride was checked. Sites with no such form, which can be most of them, give no value. Two sites that lead to one form count once, and a quantity is over those that have it in all its methods. The methods share their atoms, so they can agree on a difference that is only the sample's scatter."], "members": [{"member": "5.84 g/cm³, cooled at 10 K/ps", "note": "Over 50 values, with a standard error of about 0.04. In 3, the form is shallow in r²SCAN, and may ionise in a larger cell. In 3, the form leaves a lasting rearrangement of the film.", "r²SCAN": -0.34, "LAK": -0.35, "HSE06": -0.4}, {"member": "5.53 g/cm³, cooled at 10 K/ps", "note": "Over 26 values, with a standard error of about 0.07. In 2, the form leaves a lasting rearrangement of the film. In 1, the form is shallow in r²SCAN, and may ionise in a larger cell.", "r²SCAN": -0.3, "LAK": -0.3, "HSE06": -0.36}, {"member": "5.24 g/cm³, cooled at 10 K/ps", "note": "Over 19 values, with a standard error of about 0.09. In 1, the form lies over another that a wider search found at its site. In 2, the form leaves a lasting rearrangement of the film.", "r²SCAN": -0.1, "LAK": -0.1, "HSE06": -0.12}, {"member": "4.75 g/cm³, cooled at 10 K/ps", "note": "Over 34 values, with a standard error of about 0.06. In 7, the form leaves a lasting rearrangement of the film. In 1, the form relaxes to another structure in HSE06. In 1, the form lies over another that a wider search found at its site.", "r²SCAN": -0.25, "LAK": -0.24, "HSE06": -0.3}], "agreement": {"margin": 0.13, "all methods": {"on_each_member's_sign": {"agree": 3, "disagree": 0, "too_close_to_tell": 1}, "on_each_pair's_order": {"agree": 3, "disagree": 0, "too_close_to_tell": 3}}, "LAK against r²SCAN": {"on_each_member's_sign": {"agree": 3, "disagree": 0, "too_close_to_tell": 1}, "on_each_pair's_order": {"agree": 3, "disagree": 0, "too_close_to_tell": 3}, "mean_difference": 0.0, "mean_absolute_difference_as_percent_of_the_mean_size": 2.0, "mean_absolute_difference_in_changes_between_members_as_percent_of_their_mean_size": null}, "HSE06 against r²SCAN": {"on_each_member's_sign": {"agree": 3, "disagree": 0, "too_close_to_tell": 1}, "on_each_pair's_order": {"agree": 3, "disagree": 0, "too_close_to_tell": 3}, "mean_difference": -0.0475, "mean_absolute_difference_as_percent_of_the_mean_size": 19.2, "mean_absolute_difference_in_changes_between_members_as_percent_of_their_mean_size": null}}}, {"quantity": "the mean over a film of the In 3d shift of the most changed metal within 4 Å at charge +2, with the hole, in eV", "methods_and_checks": ["Plane-wave PAW DFT in VASP 6.6.1, with the potentials In_d, Ga_d_GW, Zn, O and H, at 450 eV, in a periodic amorphous cell of about 72 metal atoms, made self-consistent at the one k-point (¼, ¼, ¼). Each run begins with a rough one in PBEsol, which in a charged cell gives a BRMIX warning, as it starts from neutral atoms. Every run is a single point at a structure that r²SCAN relaxed in our DFT code, in a cell that a learned potential had quenched. A defect's structure is a minimum from a search about one site. It needn't be the lowest there, nor its charge the stable one. The cell has one defect for about 100 O, and a uniform background cancels any charge. Its O are matched to the perfect film's by the least movement, which also names any vacant site, and a distance from the defect is from the nearest of that site and its H. r²SCAN and LAK are meta-GGAs, and HSE06 is a screened hybrid. A shift is a core electron's binding energy, as XPS sees it, less its element's mean in the perfect cell. An initial-state shift has no hole, and is that of the depth of r²SCAN's 1s level, for the metals too. A shift with the hole comes from the cost in total energy of taking an electron from one atom's O 1s, In 3d, Ga 2p or Zn 2p shell and out of the cell, while the valence electrons relax, without spin, and the atoms and the other core electrons are held. That cost less the 1s level's depth is set against its mean over eight O, or two atoms of that metal, drawn at random from the perfect cell, and the difference is added to the initial-state shift. A defect's cell is aligned with the perfect one on the levels of the half of the atoms that lie furthest from the defect. The atoms described are any hydroxyl's O, the nearest metal to any H on metal and, where electrons are trapped, the nearby metal or pair of metals whose spheres gain most s electrons in r²SCAN. Beside an H, those must also match the metals that hold the electrons in our DFT code. If that leaves no O or no metal, the most changed one is added, which is that within 4 Å whose 1s level the defect moves most, up or down. In, Ga and Zn count as bonded to O within 2.65, 2.35 and 2.5 Å, and to H within 2.45, 2.2 and 2.25, and H to O within 1.3. An initial-state shift can have the wrong sign beside a defect: in our first 450 or so defects, r²SCAN's hole added 0.4 to 1.0 eV at a hydroxyl, and took 0.3 to 1.0 eV from a metal with trapped electrons, 0.2 ± 0.1 from a hydride's metal and 0.1 ± 0.2 from an O beside a vacancy. Beside a charged defect that was alone, with no free carriers, the shifts would be roughly 0.2 eV higher for each positive charge and lower for each negative one, which can be 100% of them, and that isn't added. The few drawn atoms leave the zero of the shifts with a hole unsure by about 0.04 eV, or 8% of a shift of 0.5 eV. In five defects' cells, a cutoff of 600 eV or four k-points moved r²SCAN's shifts by at most 0.01 eV, or 2% of their mean size. Between gases, such shifts were within about 5% of those of PySCF with all electrons, though each metal had only two or three gases. No larger cell was tried, and no second code has repeated a film. Against hydroxyls' measured O 1s shifts in eight crystalline hydroxides and oxyhydroxides, r²SCAN's were 14% (0.16 eV) off on average, mostly too small, which passes our bar of 25%. LAK's and HSE06's were 12% off. In amorphous InGaZnO₄, ZnGa₂O₄ and ZnAl₂O₄, seven separations of O 1s from a metal's line, less the same in that metal's own oxide, were 92% (0.23 eV) off in r²SCAN, which misses that bar, though the sources themselves scatter by 0.1 to 0.3 eV. The shifts of metal–metal bonds in GaSe and InSe had the right sign and were 33% too small, but are too few for a test. No shift at a vacancy or a hydride was checked. Sites with no such form, which can be most of them, give no value. Two sites that lead to one form count once, and a quantity is over those that have it in all its methods. The methods share their atoms, so they can agree on a difference that is only the sample's scatter."], "members": [{"member": "5.84 g/cm³, cooled at 10 K/ps", "note": "Over 24 values, with a standard error of about 0.05. In 5, the form leaves a lasting rearrangement of the film. In 3, the form lies over another that a wider search found at its site.", "r²SCAN": 0.41, "LAK": 0.41, "HSE06": 0.46}, {"member": "5.53 g/cm³, cooled at 10 K/ps", "note": "Over 14 values, with a standard error of about 0.07. In 2, the form lies over another that a wider search found at its site. In 6, the form leaves a lasting rearrangement of the film.", "r²SCAN": 0.5, "LAK": 0.49, "HSE06": 0.55}, {"member": "5.24 g/cm³, cooled at 10 K/ps", "note": "Over 6 values, with a standard error of about 0.14. In 3, the form leaves a lasting rearrangement of the film. In 1, the form lies over another that a wider search found at its site. In 1, the form relaxes to another structure in HSE06.", "r²SCAN": 0.61, "LAK": 0.6, "HSE06": 0.69}, {"member": "4.75 g/cm³, cooled at 10 K/ps", "note": "Over 13 values, with a standard error of about 0.08. In 4, the form lies over another that a wider search found at its site. In 6, the form leaves a lasting rearrangement of the film. In 3, the form relaxes to another structure in HSE06.", "r²SCAN": 0.64, "LAK": 0.64, "HSE06": 0.72}], "agreement": {"margin": 0.2, "all methods": {"on_each_member's_sign": {"agree": 4, "disagree": 0}, "on_each_pair's_order": {"agree": 1, "disagree": 0, "too_close_to_tell": 5}}, "LAK against r²SCAN": {"on_each_member's_sign": {"agree": 4, "disagree": 0}, "on_each_pair's_order": {"agree": 1, "disagree": 0, "too_close_to_tell": 5}, "mean_difference": -0.005, "mean_absolute_difference_as_percent_of_the_mean_size": 0.9, "mean_absolute_difference_in_changes_between_members_as_percent_of_their_mean_size": null}, "HSE06 against r²SCAN": {"on_each_member's_sign": {"agree": 4, "disagree": 0}, "on_each_pair's_order": {"agree": 1, "disagree": 0, "too_close_to_tell": 5}, "mean_difference": 0.065, "mean_absolute_difference_as_percent_of_the_mean_size": 12.0, "mean_absolute_difference_in_changes_between_members_as_percent_of_their_mean_size": null}}}, {"quantity": "the mean over a film of the O 1s shift of the most changed O within 4 Å at charge +2, with the hole, in eV", "methods_and_checks": ["Plane-wave PAW DFT in VASP 6.6.1, with the potentials In_d, Ga_d_GW, Zn, O and H, at 450 eV, in a periodic amorphous cell of about 72 metal atoms, made self-consistent at the one k-point (¼, ¼, ¼). Each run begins with a rough one in PBEsol, which in a charged cell gives a BRMIX warning, as it starts from neutral atoms. Every run is a single point at a structure that r²SCAN relaxed in our DFT code, in a cell that a learned potential had quenched. A defect's structure is a minimum from a search about one site. It needn't be the lowest there, nor its charge the stable one. The cell has one defect for about 100 O, and a uniform background cancels any charge. Its O are matched to the perfect film's by the least movement, which also names any vacant site, and a distance from the defect is from the nearest of that site and its H. r²SCAN and LAK are meta-GGAs, and HSE06 is a screened hybrid. A shift is a core electron's binding energy, as XPS sees it, less its element's mean in the perfect cell. An initial-state shift has no hole, and is that of the depth of r²SCAN's 1s level, for the metals too. A shift with the hole comes from the cost in total energy of taking an electron from one atom's O 1s, In 3d, Ga 2p or Zn 2p shell and out of the cell, while the valence electrons relax, without spin, and the atoms and the other core electrons are held. That cost less the 1s level's depth is set against its mean over eight O, or two atoms of that metal, drawn at random from the perfect cell, and the difference is added to the initial-state shift. A defect's cell is aligned with the perfect one on the levels of the half of the atoms that lie furthest from the defect. The atoms described are any hydroxyl's O, the nearest metal to any H on metal and, where electrons are trapped, the nearby metal or pair of metals whose spheres gain most s electrons in r²SCAN. Beside an H, those must also match the metals that hold the electrons in our DFT code. If that leaves no O or no metal, the most changed one is added, which is that within 4 Å whose 1s level the defect moves most, up or down. In, Ga and Zn count as bonded to O within 2.65, 2.35 and 2.5 Å, and to H within 2.45, 2.2 and 2.25, and H to O within 1.3. An initial-state shift can have the wrong sign beside a defect: in our first 450 or so defects, r²SCAN's hole added 0.4 to 1.0 eV at a hydroxyl, and took 0.3 to 1.0 eV from a metal with trapped electrons, 0.2 ± 0.1 from a hydride's metal and 0.1 ± 0.2 from an O beside a vacancy. Beside a charged defect that was alone, with no free carriers, the shifts would be roughly 0.2 eV higher for each positive charge and lower for each negative one, which can be 100% of them, and that isn't added. The few drawn atoms leave the zero of the shifts with a hole unsure by about 0.04 eV, or 8% of a shift of 0.5 eV. In five defects' cells, a cutoff of 600 eV or four k-points moved r²SCAN's shifts by at most 0.01 eV, or 2% of their mean size. Between gases, such shifts were within about 5% of those of PySCF with all electrons, though each metal had only two or three gases. No larger cell was tried, and no second code has repeated a film. Against hydroxyls' measured O 1s shifts in eight crystalline hydroxides and oxyhydroxides, r²SCAN's were 14% (0.16 eV) off on average, mostly too small, which passes our bar of 25%. LAK's and HSE06's were 12% off. In amorphous InGaZnO₄, ZnGa₂O₄ and ZnAl₂O₄, seven separations of O 1s from a metal's line, less the same in that metal's own oxide, were 92% (0.23 eV) off in r²SCAN, which misses that bar, though the sources themselves scatter by 0.1 to 0.3 eV. The shifts of metal–metal bonds in GaSe and InSe had the right sign and were 33% too small, but are too few for a test. No shift at a vacancy or a hydride was checked. Sites with no such form, which can be most of them, give no value. Two sites that lead to one form count once, and a quantity is over those that have it in all its methods. The methods share their atoms, so they can agree on a difference that is only the sample's scatter."], "members": [{"member": "5.84 g/cm³, cooled at 10 K/ps", "note": "Over 71 values, with a standard error of about 0.05. In 12, the form lies over another that a wider search found at its site. In 19, the form leaves a lasting rearrangement of the film.", "r²SCAN": 0.36, "LAK": 0.37, "HSE06": 0.38}, {"member": "5.53 g/cm³, cooled at 10 K/ps", "note": "Over 33 values, with a standard error of about 0.10. In 3, the form lies over another that a wider search found at its site. In 11, the form leaves a lasting rearrangement of the film.", "r²SCAN": 0.44, "LAK": 0.46, "HSE06": 0.47}, {"member": "5.24 g/cm³, cooled at 10 K/ps", "note": "Over 35 values, with a standard error of about 0.09. In 20, the form leaves a lasting rearrangement of the film. In 4, the form lies over another that a wider search found at its site. In 2, the form relaxes to another structure in HSE06.", "r²SCAN": 0.35, "LAK": 0.36, "HSE06": 0.38}, {"member": "4.75 g/cm³, cooled at 10 K/ps", "note": "Over 36 values, with a standard error of about 0.06. In 10, the form lies over another that a wider search found at its site. In 17, the form leaves a lasting rearrangement of the film. In 3, the form relaxes to another structure in HSE06.", "r²SCAN": 0.51, "LAK": 0.52, "HSE06": 0.55}], "agreement": {"margin": 0.14, "all methods": {"on_each_member's_sign": {"agree": 4, "disagree": 0}, "on_each_pair's_order": {"agree": 2, "disagree": 0, "too_close_to_tell": 4}}, "LAK against r²SCAN": {"on_each_member's_sign": {"agree": 4, "disagree": 0}, "on_each_pair's_order": {"agree": 2, "disagree": 0, "too_close_to_tell": 4}, "mean_difference": 0.0125, "mean_absolute_difference_as_percent_of_the_mean_size": 3.0, "mean_absolute_difference_in_changes_between_members_as_percent_of_their_mean_size": null}, "HSE06 against r²SCAN": {"on_each_member's_sign": {"agree": 4, "disagree": 0}, "on_each_pair's_order": {"agree": 2, "disagree": 0, "too_close_to_tell": 4}, "mean_difference": 0.03, "mean_absolute_difference_as_percent_of_the_mean_size": 7.2, "mean_absolute_difference_in_changes_between_members_as_percent_of_their_mean_size": null}}}, {"quantity": "the mean over a film of the O 1s shift of the most changed O within 4 Å at charge 0, with the hole, in eV", "methods_and_checks": ["Plane-wave PAW DFT in VASP 6.6.1, with the potentials In_d, Ga_d_GW, Zn, O and H, at 450 eV, in a periodic amorphous cell of about 72 metal atoms, made self-consistent at the one k-point (¼, ¼, ¼). Each run begins with a rough one in PBEsol, which in a charged cell gives a BRMIX warning, as it starts from neutral atoms. Every run is a single point at a structure that r²SCAN relaxed in our DFT code, in a cell that a learned potential had quenched. A defect's structure is a minimum from a search about one site. It needn't be the lowest there, nor its charge the stable one. The cell has one defect for about 100 O, and a uniform background cancels any charge. Its O are matched to the perfect film's by the least movement, which also names any vacant site, and a distance from the defect is from the nearest of that site and its H. r²SCAN and LAK are meta-GGAs, and HSE06 is a screened hybrid. A shift is a core electron's binding energy, as XPS sees it, less its element's mean in the perfect cell. An initial-state shift has no hole, and is that of the depth of r²SCAN's 1s level, for the metals too. A shift with the hole comes from the cost in total energy of taking an electron from one atom's O 1s, In 3d, Ga 2p or Zn 2p shell and out of the cell, while the valence electrons relax, without spin, and the atoms and the other core electrons are held. That cost less the 1s level's depth is set against its mean over eight O, or two atoms of that metal, drawn at random from the perfect cell, and the difference is added to the initial-state shift. A defect's cell is aligned with the perfect one on the levels of the half of the atoms that lie furthest from the defect. The atoms described are any hydroxyl's O, the nearest metal to any H on metal and, where electrons are trapped, the nearby metal or pair of metals whose spheres gain most s electrons in r²SCAN. Beside an H, those must also match the metals that hold the electrons in our DFT code. If that leaves no O or no metal, the most changed one is added, which is that within 4 Å whose 1s level the defect moves most, up or down. In, Ga and Zn count as bonded to O within 2.65, 2.35 and 2.5 Å, and to H within 2.45, 2.2 and 2.25, and H to O within 1.3. An initial-state shift can have the wrong sign beside a defect: in our first 450 or so defects, r²SCAN's hole added 0.4 to 1.0 eV at a hydroxyl, and took 0.3 to 1.0 eV from a metal with trapped electrons, 0.2 ± 0.1 from a hydride's metal and 0.1 ± 0.2 from an O beside a vacancy. Beside a charged defect that was alone, with no free carriers, the shifts would be roughly 0.2 eV higher for each positive charge and lower for each negative one, which can be 100% of them, and that isn't added. The few drawn atoms leave the zero of the shifts with a hole unsure by about 0.04 eV, or 8% of a shift of 0.5 eV. In five defects' cells, a cutoff of 600 eV or four k-points moved r²SCAN's shifts by at most 0.01 eV, or 2% of their mean size. Between gases, such shifts were within about 5% of those of PySCF with all electrons, though each metal had only two or three gases. No larger cell was tried, and no second code has repeated a film. Against hydroxyls' measured O 1s shifts in eight crystalline hydroxides and oxyhydroxides, r²SCAN's were 14% (0.16 eV) off on average, mostly too small, which passes our bar of 25%. LAK's and HSE06's were 12% off. In amorphous InGaZnO₄, ZnGa₂O₄ and ZnAl₂O₄, seven separations of O 1s from a metal's line, less the same in that metal's own oxide, were 92% (0.23 eV) off in r²SCAN, which misses that bar, though the sources themselves scatter by 0.1 to 0.3 eV. The shifts of metal–metal bonds in GaSe and InSe had the right sign and were 33% too small, but are too few for a test. No shift at a vacancy or a hydride was checked. Sites with no such form, which can be most of them, give no value. Two sites that lead to one form count once, and a quantity is over those that have it in all its methods. The methods share their atoms, so they can agree on a difference that is only the sample's scatter."], "members": [{"member": "5.84 g/cm³, cooled at 10 K/ps", "note": "Over 64 values, with a standard error of about 0.06. In 6, the form is shallow in r²SCAN, and may ionise in a larger cell. In 7, the form leaves a lasting rearrangement of the film.", "r²SCAN": -0.07, "LAK": -0.08, "HSE06": -0.09}, {"member": "5.53 g/cm³, cooled at 10 K/ps", "note": "Over 32 values, with a standard error of about 0.10. In 2, the form leaves a lasting rearrangement of the film. In 2, the form is shallow in r²SCAN, and may ionise in a larger cell.", "r²SCAN": -0.09, "LAK": -0.1, "HSE06": -0.11}, {"member": "5.24 g/cm³, cooled at 10 K/ps", "note": "Over 33 values, with a standard error of about 0.08. In 1, the form lies over another that a wider search found at its site. In 3, the form leaves a lasting rearrangement of the film. In 1, the form relaxes to another structure in HSE06.", "r²SCAN": 0.06, "LAK": 0.05, "HSE06": 0.05}, {"member": "4.75 g/cm³, cooled at 10 K/ps", "note": "Over 32 values, with a standard error of about 0.08. In 7, the form leaves a lasting rearrangement of the film. In 1, the form relaxes to another structure in HSE06. In 1, the form lies over another that a wider search found at its site.", "r²SCAN": -0.19, "LAK": -0.2, "HSE06": -0.2}], "agreement": {"margin": 0.14, "all methods": {"on_each_member's_sign": {"agree": 1, "disagree": 0, "too_close_to_tell": 3}, "on_each_pair's_order": {"agree": 2, "disagree": 0, "too_close_to_tell": 4}}, "LAK against r²SCAN": {"on_each_member's_sign": {"agree": 1, "disagree": 0, "too_close_to_tell": 3}, "on_each_pair's_order": {"agree": 2, "disagree": 0, "too_close_to_tell": 4}, "mean_difference": -0.01, "mean_absolute_difference_as_percent_of_the_mean_size": null, "mean_absolute_difference_in_changes_between_members_as_percent_of_their_mean_size": null}, "HSE06 against r²SCAN": {"on_each_member's_sign": {"agree": 1, "disagree": 0, "too_close_to_tell": 3}, "on_each_pair's_order": {"agree": 2, "disagree": 0, "too_close_to_tell": 4}, "mean_difference": -0.015, "mean_absolute_difference_as_percent_of_the_mean_size": null, "mean_absolute_difference_in_changes_between_members_as_percent_of_their_mean_size": null}}}, {"quantity": "the mean over a film of the Zn 2p shift of a metal with a share of the trapped electrons at charge 0, with the hole, in eV", "methods_and_checks": ["Plane-wave PAW DFT in VASP 6.6.1, with the potentials In_d, Ga_d_GW, Zn, O and H, at 450 eV, in a periodic amorphous cell of about 72 metal atoms, made self-consistent at the one k-point (¼, ¼, ¼). Each run begins with a rough one in PBEsol, which in a charged cell gives a BRMIX warning, as it starts from neutral atoms. Every run is a single point at a structure that r²SCAN relaxed in our DFT code, in a cell that a learned potential had quenched. A defect's structure is a minimum from a search about one site. It needn't be the lowest there, nor its charge the stable one. The cell has one defect for about 100 O, and a uniform background cancels any charge. Its O are matched to the perfect film's by the least movement, which also names any vacant site, and a distance from the defect is from the nearest of that site and its H. r²SCAN and LAK are meta-GGAs, and HSE06 is a screened hybrid. A shift is a core electron's binding energy, as XPS sees it, less its element's mean in the perfect cell. An initial-state shift has no hole, and is that of the depth of r²SCAN's 1s level, for the metals too. A shift with the hole comes from the cost in total energy of taking an electron from one atom's O 1s, In 3d, Ga 2p or Zn 2p shell and out of the cell, while the valence electrons relax, without spin, and the atoms and the other core electrons are held. That cost less the 1s level's depth is set against its mean over eight O, or two atoms of that metal, drawn at random from the perfect cell, and the difference is added to the initial-state shift. A defect's cell is aligned with the perfect one on the levels of the half of the atoms that lie furthest from the defect. The atoms described are any hydroxyl's O, the nearest metal to any H on metal and, where electrons are trapped, the nearby metal or pair of metals whose spheres gain most s electrons in r²SCAN. Beside an H, those must also match the metals that hold the electrons in our DFT code. If that leaves no O or no metal, the most changed one is added, which is that within 4 Å whose 1s level the defect moves most, up or down. In, Ga and Zn count as bonded to O within 2.65, 2.35 and 2.5 Å, and to H within 2.45, 2.2 and 2.25, and H to O within 1.3. An initial-state shift can have the wrong sign beside a defect: in our first 450 or so defects, r²SCAN's hole added 0.4 to 1.0 eV at a hydroxyl, and took 0.3 to 1.0 eV from a metal with trapped electrons, 0.2 ± 0.1 from a hydride's metal and 0.1 ± 0.2 from an O beside a vacancy. Beside a charged defect that was alone, with no free carriers, the shifts would be roughly 0.2 eV higher for each positive charge and lower for each negative one, which can be 100% of them, and that isn't added. The few drawn atoms leave the zero of the shifts with a hole unsure by about 0.04 eV, or 8% of a shift of 0.5 eV. In five defects' cells, a cutoff of 600 eV or four k-points moved r²SCAN's shifts by at most 0.01 eV, or 2% of their mean size. Between gases, such shifts were within about 5% of those of PySCF with all electrons, though each metal had only two or three gases. No larger cell was tried, and no second code has repeated a film. Against hydroxyls' measured O 1s shifts in eight crystalline hydroxides and oxyhydroxides, r²SCAN's were 14% (0.16 eV) off on average, mostly too small, which passes our bar of 25%. LAK's and HSE06's were 12% off. In amorphous InGaZnO₄, ZnGa₂O₄ and ZnAl₂O₄, seven separations of O 1s from a metal's line, less the same in that metal's own oxide, were 92% (0.23 eV) off in r²SCAN, which misses that bar, though the sources themselves scatter by 0.1 to 0.3 eV. The shifts of metal–metal bonds in GaSe and InSe had the right sign and were 33% too small, but are too few for a test. No shift at a vacancy or a hydride was checked. Sites with no such form, which can be most of them, give no value. Two sites that lead to one form count once, and a quantity is over those that have it in all its methods. The methods share their atoms, so they can agree on a difference that is only the sample's scatter."], "members": [{"member": "5.84 g/cm³, cooled at 10 K/ps", "note": "Over 22 values, with a standard error of about 0.07. In 2, the form is shallow in r²SCAN, and may ionise in a larger cell. In 6, the form leaves a lasting rearrangement of the film.", "r²SCAN": -0.02, "LAK": -0.05, "HSE06": -0.07}, {"member": "5.53 g/cm³, cooled at 10 K/ps", "note": "Over 11 values, with a standard error of about 0.09. In 1, the form is shallow in r²SCAN, and may ionise in a larger cell.", "r²SCAN": 0.13, "LAK": 0.1, "HSE06": 0.06}, {"member": "5.24 g/cm³, cooled at 10 K/ps", "note": "Over 14 values, with a standard error of about 0.10. In 2, the form leaves a lasting rearrangement of the film. In 1, the form relaxes to another structure in HSE06.", "r²SCAN": 0.12, "LAK": 0.09, "HSE06": 0.06}, {"member": "4.75 g/cm³, cooled at 10 K/ps", "note": "Over 7 values, with a standard error of about 0.16. In 4, the form leaves a lasting rearrangement of the film.", "r²SCAN": -0.02, "LAK": -0.06, "HSE06": -0.07}], "agreement": {"margin": 0.23, "all methods": {"on_each_member's_sign": {"agree": 0, "disagree": 0, "too_close_to_tell": 4}, "on_each_pair's_order": {"agree": 0, "disagree": 0, "too_close_to_tell": 6}}, "LAK against r²SCAN": {"on_each_member's_sign": {"agree": 0, "disagree": 0, "too_close_to_tell": 4}, "on_each_pair's_order": {"agree": 0, "disagree": 0, "too_close_to_tell": 6}, "mean_difference": -0.0325, "mean_absolute_difference_as_percent_of_the_mean_size": null, "mean_absolute_difference_in_changes_between_members_as_percent_of_their_mean_size": null}, "HSE06 against r²SCAN": {"on_each_member's_sign": {"agree": 0, "disagree": 0, "too_close_to_tell": 4}, "on_each_pair's_order": {"agree": 0, "disagree": 0, "too_close_to_tell": 6}, "mean_difference": -0.0575, "mean_absolute_difference_as_percent_of_the_mean_size": null, "mean_absolute_difference_in_changes_between_members_as_percent_of_their_mean_size": null}}}, {"quantity": "the mean over a film of the Zn 2p shift of the most changed metal within 4 Å at charge +2, with the hole, in eV", "methods_and_checks": ["Plane-wave PAW DFT in VASP 6.6.1, with the potentials In_d, Ga_d_GW, Zn, O and H, at 450 eV, in a periodic amorphous cell of about 72 metal atoms, made self-consistent at the one k-point (¼, ¼, ¼). Each run begins with a rough one in PBEsol, which in a charged cell gives a BRMIX warning, as it starts from neutral atoms. Every run is a single point at a structure that r²SCAN relaxed in our DFT code, in a cell that a learned potential had quenched. A defect's structure is a minimum from a search about one site. It needn't be the lowest there, nor its charge the stable one. The cell has one defect for about 100 O, and a uniform background cancels any charge. Its O are matched to the perfect film's by the least movement, which also names any vacant site, and a distance from the defect is from the nearest of that site and its H. r²SCAN and LAK are meta-GGAs, and HSE06 is a screened hybrid. A shift is a core electron's binding energy, as XPS sees it, less its element's mean in the perfect cell. An initial-state shift has no hole, and is that of the depth of r²SCAN's 1s level, for the metals too. A shift with the hole comes from the cost in total energy of taking an electron from one atom's O 1s, In 3d, Ga 2p or Zn 2p shell and out of the cell, while the valence electrons relax, without spin, and the atoms and the other core electrons are held. That cost less the 1s level's depth is set against its mean over eight O, or two atoms of that metal, drawn at random from the perfect cell, and the difference is added to the initial-state shift. A defect's cell is aligned with the perfect one on the levels of the half of the atoms that lie furthest from the defect. The atoms described are any hydroxyl's O, the nearest metal to any H on metal and, where electrons are trapped, the nearby metal or pair of metals whose spheres gain most s electrons in r²SCAN. Beside an H, those must also match the metals that hold the electrons in our DFT code. If that leaves no O or no metal, the most changed one is added, which is that within 4 Å whose 1s level the defect moves most, up or down. In, Ga and Zn count as bonded to O within 2.65, 2.35 and 2.5 Å, and to H within 2.45, 2.2 and 2.25, and H to O within 1.3. An initial-state shift can have the wrong sign beside a defect: in our first 450 or so defects, r²SCAN's hole added 0.4 to 1.0 eV at a hydroxyl, and took 0.3 to 1.0 eV from a metal with trapped electrons, 0.2 ± 0.1 from a hydride's metal and 0.1 ± 0.2 from an O beside a vacancy. Beside a charged defect that was alone, with no free carriers, the shifts would be roughly 0.2 eV higher for each positive charge and lower for each negative one, which can be 100% of them, and that isn't added. The few drawn atoms leave the zero of the shifts with a hole unsure by about 0.04 eV, or 8% of a shift of 0.5 eV. In five defects' cells, a cutoff of 600 eV or four k-points moved r²SCAN's shifts by at most 0.01 eV, or 2% of their mean size. Between gases, such shifts were within about 5% of those of PySCF with all electrons, though each metal had only two or three gases. No larger cell was tried, and no second code has repeated a film. Against hydroxyls' measured O 1s shifts in eight crystalline hydroxides and oxyhydroxides, r²SCAN's were 14% (0.16 eV) off on average, mostly too small, which passes our bar of 25%. LAK's and HSE06's were 12% off. In amorphous InGaZnO₄, ZnGa₂O₄ and ZnAl₂O₄, seven separations of O 1s from a metal's line, less the same in that metal's own oxide, were 92% (0.23 eV) off in r²SCAN, which misses that bar, though the sources themselves scatter by 0.1 to 0.3 eV. The shifts of metal–metal bonds in GaSe and InSe had the right sign and were 33% too small, but are too few for a test. No shift at a vacancy or a hydride was checked. Sites with no such form, which can be most of them, give no value. Two sites that lead to one form count once, and a quantity is over those that have it in all its methods. The methods share their atoms, so they can agree on a difference that is only the sample's scatter."], "members": [{"member": "5.84 g/cm³, cooled at 10 K/ps", "note": "Over 36 values, with a standard error of about 0.07. In 8, the form lies over another that a wider search found at its site. In 9, the form leaves a lasting rearrangement of the film.", "r²SCAN": 0.5, "LAK": 0.51, "HSE06": 0.55}, {"member": "5.53 g/cm³, cooled at 10 K/ps", "note": "Over 9 values, with a standard error of about 0.14. In 3, the form leaves a lasting rearrangement of the film.", "r²SCAN": 0.72, "LAK": 0.72, "HSE06": 0.77}, {"member": "5.24 g/cm³, cooled at 10 K/ps", "note": "Over 21 values, with a standard error of about 0.11. In 13, the form leaves a lasting rearrangement of the film. In 2, the form lies over another that a wider search found at its site. In 1, the form relaxes to another structure in HSE06.", "r²SCAN": 0.6, "LAK": 0.59, "HSE06": 0.63}, {"member": "4.75 g/cm³, cooled at 10 K/ps", "note": "Over 14 values, with a standard error of about 0.14. In 3, the form lies over another that a wider search found at its site. In 7, the form leaves a lasting rearrangement of the film.", "r²SCAN": 0.6, "LAK": 0.62, "HSE06": 0.64}], "agreement": {"margin": 0.19, "all methods": {"on_each_member's_sign": {"agree": 4, "disagree": 0}, "on_each_pair's_order": {"agree": 1, "disagree": 0, "too_close_to_tell": 5}}, "LAK against r²SCAN": {"on_each_member's_sign": {"agree": 4, "disagree": 0}, "on_each_pair's_order": {"agree": 1, "disagree": 0, "too_close_to_tell": 5}, "mean_difference": 0.005, "mean_absolute_difference_as_percent_of_the_mean_size": 1.7, "mean_absolute_difference_in_changes_between_members_as_percent_of_their_mean_size": null}, "HSE06 against r²SCAN": {"on_each_member's_sign": {"agree": 4, "disagree": 0}, "on_each_pair's_order": {"agree": 1, "disagree": 0, "too_close_to_tell": 5}, "mean_difference": 0.0425, "mean_absolute_difference_as_percent_of_the_mean_size": 7.0, "mean_absolute_difference_in_changes_between_members_as_percent_of_their_mean_size": null}}}, {"quantity": "the mean over a film of the change from the perfect film in the mean initial-state shift of the O within 4 Å of the defect at charge +2, in eV", "methods_and_checks": ["Plane-wave PAW DFT in VASP 6.6.1, with the potentials In_d, Ga_d_GW, Zn, O and H, at 450 eV, in a periodic amorphous cell of about 72 metal atoms, made self-consistent at the one k-point (¼, ¼, ¼). Each run begins with a rough one in PBEsol, which in a charged cell gives a BRMIX warning, as it starts from neutral atoms. Every run is a single point at a structure that r²SCAN relaxed in our DFT code, in a cell that a learned potential had quenched. A defect's structure is a minimum from a search about one site. It needn't be the lowest there, nor its charge the stable one. The cell has one defect for about 100 O, and a uniform background cancels any charge. Its O are matched to the perfect film's by the least movement, which also names any vacant site, and a distance from the defect is from the nearest of that site and its H. r²SCAN and LAK are meta-GGAs, and HSE06 is a screened hybrid. A shift is a core electron's binding energy, as XPS sees it, less its element's mean in the perfect cell. An initial-state shift has no hole, and is that of the depth of r²SCAN's 1s level, for the metals too. A shift with the hole comes from the cost in total energy of taking an electron from one atom's O 1s, In 3d, Ga 2p or Zn 2p shell and out of the cell, while the valence electrons relax, without spin, and the atoms and the other core electrons are held. That cost less the 1s level's depth is set against its mean over eight O, or two atoms of that metal, drawn at random from the perfect cell, and the difference is added to the initial-state shift. A defect's cell is aligned with the perfect one on the levels of the half of the atoms that lie furthest from the defect. The atoms described are any hydroxyl's O, the nearest metal to any H on metal and, where electrons are trapped, the nearby metal or pair of metals whose spheres gain most s electrons in r²SCAN. Beside an H, those must also match the metals that hold the electrons in our DFT code. If that leaves no O or no metal, the most changed one is added, which is that within 4 Å whose 1s level the defect moves most, up or down. In, Ga and Zn count as bonded to O within 2.65, 2.35 and 2.5 Å, and to H within 2.45, 2.2 and 2.25, and H to O within 1.3. An initial-state shift can have the wrong sign beside a defect: in our first 450 or so defects, r²SCAN's hole added 0.4 to 1.0 eV at a hydroxyl, and took 0.3 to 1.0 eV from a metal with trapped electrons, 0.2 ± 0.1 from a hydride's metal and 0.1 ± 0.2 from an O beside a vacancy. Beside a charged defect that was alone, with no free carriers, the shifts would be roughly 0.2 eV higher for each positive charge and lower for each negative one, which can be 100% of them, and that isn't added. The few drawn atoms leave the zero of the shifts with a hole unsure by about 0.04 eV, or 8% of a shift of 0.5 eV. In five defects' cells, a cutoff of 600 eV or four k-points moved r²SCAN's shifts by at most 0.01 eV, or 2% of their mean size. Between gases, such shifts were within about 5% of those of PySCF with all electrons, though each metal had only two or three gases. No larger cell was tried, and no second code has repeated a film. Against hydroxyls' measured O 1s shifts in eight crystalline hydroxides and oxyhydroxides, r²SCAN's were 14% (0.16 eV) off on average, mostly too small, which passes our bar of 25%. LAK's and HSE06's were 12% off. In amorphous InGaZnO₄, ZnGa₂O₄ and ZnAl₂O₄, seven separations of O 1s from a metal's line, less the same in that metal's own oxide, were 92% (0.23 eV) off in r²SCAN, which misses that bar, though the sources themselves scatter by 0.1 to 0.3 eV. The shifts of metal–metal bonds in GaSe and InSe had the right sign and were 33% too small, but are too few for a test. No shift at a vacancy or a hydride was checked. Sites with no such form, which can be most of them, give no value. Two sites that lead to one form count once, and a quantity is over those that have it in all its methods. The methods share their atoms, so they can agree on a difference that is only the sample's scatter."], "members": [{"member": "5.84 g/cm³, cooled at 10 K/ps", "note": "Over 71 values, with a standard error of about 0.02. In 12, the form lies over another that a wider search found at its site. In 19, the form leaves a lasting rearrangement of the film.", "r²SCAN": 0.19}, {"member": "5.53 g/cm³, cooled at 10 K/ps", "note": "Over 33 values, with a standard error of about 0.03. In 3, the form lies over another that a wider search found at its site. In 11, the form leaves a lasting rearrangement of the film.", "r²SCAN": 0.2}, {"member": "5.24 g/cm³, cooled at 10 K/ps", "note": "Over 35 values, with a standard error of about 0.03. In 20, the form leaves a lasting rearrangement of the film. In 4, the form lies over another that a wider search found at its site. In 2, the form relaxes to another structure in HSE06.", "r²SCAN": 0.2}, {"member": "4.75 g/cm³, cooled at 10 K/ps", "note": "Over 36 values, with a standard error of about 0.03. In 10, the form lies over another that a wider search found at its site. In 17, the form leaves a lasting rearrangement of the film. In 3, the form relaxes to another structure in HSE06.", "r²SCAN": 0.26}]}, {"quantity": "the mean over a film of the change from the perfect film in the mean initial-state shift of the O within 4 Å of the defect at charge 0, in eV", "methods_and_checks": ["Plane-wave PAW DFT in VASP 6.6.1, with the potentials In_d, Ga_d_GW, Zn, O and H, at 450 eV, in a periodic amorphous cell of about 72 metal atoms, made self-consistent at the one k-point (¼, ¼, ¼). Each run begins with a rough one in PBEsol, which in a charged cell gives a BRMIX warning, as it starts from neutral atoms. Every run is a single point at a structure that r²SCAN relaxed in our DFT code, in a cell that a learned potential had quenched. A defect's structure is a minimum from a search about one site. It needn't be the lowest there, nor its charge the stable one. The cell has one defect for about 100 O, and a uniform background cancels any charge. Its O are matched to the perfect film's by the least movement, which also names any vacant site, and a distance from the defect is from the nearest of that site and its H. r²SCAN and LAK are meta-GGAs, and HSE06 is a screened hybrid. A shift is a core electron's binding energy, as XPS sees it, less its element's mean in the perfect cell. An initial-state shift has no hole, and is that of the depth of r²SCAN's 1s level, for the metals too. A shift with the hole comes from the cost in total energy of taking an electron from one atom's O 1s, In 3d, Ga 2p or Zn 2p shell and out of the cell, while the valence electrons relax, without spin, and the atoms and the other core electrons are held. That cost less the 1s level's depth is set against its mean over eight O, or two atoms of that metal, drawn at random from the perfect cell, and the difference is added to the initial-state shift. A defect's cell is aligned with the perfect one on the levels of the half of the atoms that lie furthest from the defect. The atoms described are any hydroxyl's O, the nearest metal to any H on metal and, where electrons are trapped, the nearby metal or pair of metals whose spheres gain most s electrons in r²SCAN. Beside an H, those must also match the metals that hold the electrons in our DFT code. If that leaves no O or no metal, the most changed one is added, which is that within 4 Å whose 1s level the defect moves most, up or down. In, Ga and Zn count as bonded to O within 2.65, 2.35 and 2.5 Å, and to H within 2.45, 2.2 and 2.25, and H to O within 1.3. An initial-state shift can have the wrong sign beside a defect: in our first 450 or so defects, r²SCAN's hole added 0.4 to 1.0 eV at a hydroxyl, and took 0.3 to 1.0 eV from a metal with trapped electrons, 0.2 ± 0.1 from a hydride's metal and 0.1 ± 0.2 from an O beside a vacancy. Beside a charged defect that was alone, with no free carriers, the shifts would be roughly 0.2 eV higher for each positive charge and lower for each negative one, which can be 100% of them, and that isn't added. The few drawn atoms leave the zero of the shifts with a hole unsure by about 0.04 eV, or 8% of a shift of 0.5 eV. In five defects' cells, a cutoff of 600 eV or four k-points moved r²SCAN's shifts by at most 0.01 eV, or 2% of their mean size. Between gases, such shifts were within about 5% of those of PySCF with all electrons, though each metal had only two or three gases. No larger cell was tried, and no second code has repeated a film. Against hydroxyls' measured O 1s shifts in eight crystalline hydroxides and oxyhydroxides, r²SCAN's were 14% (0.16 eV) off on average, mostly too small, which passes our bar of 25%. LAK's and HSE06's were 12% off. In amorphous InGaZnO₄, ZnGa₂O₄ and ZnAl₂O₄, seven separations of O 1s from a metal's line, less the same in that metal's own oxide, were 92% (0.23 eV) off in r²SCAN, which misses that bar, though the sources themselves scatter by 0.1 to 0.3 eV. The shifts of metal–metal bonds in GaSe and InSe had the right sign and were 33% too small, but are too few for a test. No shift at a vacancy or a hydride was checked. Sites with no such form, which can be most of them, give no value. Two sites that lead to one form count once, and a quantity is over those that have it in all its methods. The methods share their atoms, so they can agree on a difference that is only the sample's scatter."], "members": [{"member": "5.84 g/cm³, cooled at 10 K/ps", "note": "Over 64 values, with a standard error of about 0.010. In 6, the form is shallow in r²SCAN, and may ionise in a larger cell. In 7, the form leaves a lasting rearrangement of the film.", "r²SCAN": 0.03}, {"member": "5.53 g/cm³, cooled at 10 K/ps", "note": "Over 32 values, with a standard error of about 0.02. In 2, the form leaves a lasting rearrangement of the film. In 2, the form is shallow in r²SCAN, and may ionise in a larger cell.", "r²SCAN": -0.01}, {"member": "5.24 g/cm³, cooled at 10 K/ps", "note": "Over 33 values, with a standard error of about 0.02. In 1, the form lies over another that a wider search found at its site. In 3, the form leaves a lasting rearrangement of the film. In 1, the form relaxes to another structure in HSE06.", "r²SCAN": -0.02}, {"member": "4.75 g/cm³, cooled at 10 K/ps", "note": "Over 32 values, with a standard error of about 0.02. In 7, the form leaves a lasting rearrangement of the film. In 1, the form relaxes to another structure in HSE06. In 1, the form lies over another that a wider search found at its site.", "r²SCAN": -0.03}]}, {"quantity": "the mean over a film of the change from the perfect film in the number of the cell's O with an initial-state shift of over +0.8 eV at charge +2", "methods_and_checks": ["Plane-wave PAW DFT in VASP 6.6.1, with the potentials In_d, Ga_d_GW, Zn, O and H, at 450 eV, in a periodic amorphous cell of about 72 metal atoms, made self-consistent at the one k-point (¼, ¼, ¼). Each run begins with a rough one in PBEsol, which in a charged cell gives a BRMIX warning, as it starts from neutral atoms. Every run is a single point at a structure that r²SCAN relaxed in our DFT code, in a cell that a learned potential had quenched. A defect's structure is a minimum from a search about one site. It needn't be the lowest there, nor its charge the stable one. The cell has one defect for about 100 O, and a uniform background cancels any charge. Its O are matched to the perfect film's by the least movement, which also names any vacant site, and a distance from the defect is from the nearest of that site and its H. r²SCAN and LAK are meta-GGAs, and HSE06 is a screened hybrid. A shift is a core electron's binding energy, as XPS sees it, less its element's mean in the perfect cell. An initial-state shift has no hole, and is that of the depth of r²SCAN's 1s level, for the metals too. A shift with the hole comes from the cost in total energy of taking an electron from one atom's O 1s, In 3d, Ga 2p or Zn 2p shell and out of the cell, while the valence electrons relax, without spin, and the atoms and the other core electrons are held. That cost less the 1s level's depth is set against its mean over eight O, or two atoms of that metal, drawn at random from the perfect cell, and the difference is added to the initial-state shift. A defect's cell is aligned with the perfect one on the levels of the half of the atoms that lie furthest from the defect. The atoms described are any hydroxyl's O, the nearest metal to any H on metal and, where electrons are trapped, the nearby metal or pair of metals whose spheres gain most s electrons in r²SCAN. Beside an H, those must also match the metals that hold the electrons in our DFT code. If that leaves no O or no metal, the most changed one is added, which is that within 4 Å whose 1s level the defect moves most, up or down. In, Ga and Zn count as bonded to O within 2.65, 2.35 and 2.5 Å, and to H within 2.45, 2.2 and 2.25, and H to O within 1.3. An initial-state shift can have the wrong sign beside a defect: in our first 450 or so defects, r²SCAN's hole added 0.4 to 1.0 eV at a hydroxyl, and took 0.3 to 1.0 eV from a metal with trapped electrons, 0.2 ± 0.1 from a hydride's metal and 0.1 ± 0.2 from an O beside a vacancy. Beside a charged defect that was alone, with no free carriers, the shifts would be roughly 0.2 eV higher for each positive charge and lower for each negative one, which can be 100% of them, and that isn't added. The few drawn atoms leave the zero of the shifts with a hole unsure by about 0.04 eV, or 8% of a shift of 0.5 eV. In five defects' cells, a cutoff of 600 eV or four k-points moved r²SCAN's shifts by at most 0.01 eV, or 2% of their mean size. Between gases, such shifts were within about 5% of those of PySCF with all electrons, though each metal had only two or three gases. No larger cell was tried, and no second code has repeated a film. Against hydroxyls' measured O 1s shifts in eight crystalline hydroxides and oxyhydroxides, r²SCAN's were 14% (0.16 eV) off on average, mostly too small, which passes our bar of 25%. LAK's and HSE06's were 12% off. In amorphous InGaZnO₄, ZnGa₂O₄ and ZnAl₂O₄, seven separations of O 1s from a metal's line, less the same in that metal's own oxide, were 92% (0.23 eV) off in r²SCAN, which misses that bar, though the sources themselves scatter by 0.1 to 0.3 eV. The shifts of metal–metal bonds in GaSe and InSe had the right sign and were 33% too small, but are too few for a test. No shift at a vacancy or a hydride was checked. Sites with no such form, which can be most of them, give no value. Two sites that lead to one form count once, and a quantity is over those that have it in all its methods. The methods share their atoms, so they can agree on a difference that is only the sample's scatter."], "members": [{"member": "5.84 g/cm³, cooled at 10 K/ps", "note": "Over 71 values, with a standard error of about 0.15. In 12, the form lies over another that a wider search found at its site. In 19, the form leaves a lasting rearrangement of the film.", "r²SCAN": 1.42}, {"member": "5.53 g/cm³, cooled at 10 K/ps", "note": "Over 33 values, with a standard error of about 0.34. In 3, the form lies over another that a wider search found at its site. In 11, the form leaves a lasting rearrangement of the film.", "r²SCAN": 0.82}, {"member": "5.24 g/cm³, cooled at 10 K/ps", "note": "Over 35 values, with a standard error of about 0.24. In 20, the form leaves a lasting rearrangement of the film. In 4, the form lies over another that a wider search found at its site. In 2, the form relaxes to another structure in HSE06.", "r²SCAN": 2.09}, {"member": "4.75 g/cm³, cooled at 10 K/ps", "note": "Over 36 values, with a standard error of about 0.24. In 10, the form lies over another that a wider search found at its site. In 17, the form leaves a lasting rearrangement of the film. In 3, the form relaxes to another structure in HSE06.", "r²SCAN": 1.81}]}, {"quantity": "the mean over a film of the change from the perfect film in the number of the cell's O with an initial-state shift of over +0.8 eV at charge 0", "methods_and_checks": ["Plane-wave PAW DFT in VASP 6.6.1, with the potentials In_d, Ga_d_GW, Zn, O and H, at 450 eV, in a periodic amorphous cell of about 72 metal atoms, made self-consistent at the one k-point (¼, ¼, ¼). Each run begins with a rough one in PBEsol, which in a charged cell gives a BRMIX warning, as it starts from neutral atoms. Every run is a single point at a structure that r²SCAN relaxed in our DFT code, in a cell that a learned potential had quenched. A defect's structure is a minimum from a search about one site. It needn't be the lowest there, nor its charge the stable one. The cell has one defect for about 100 O, and a uniform background cancels any charge. Its O are matched to the perfect film's by the least movement, which also names any vacant site, and a distance from the defect is from the nearest of that site and its H. r²SCAN and LAK are meta-GGAs, and HSE06 is a screened hybrid. A shift is a core electron's binding energy, as XPS sees it, less its element's mean in the perfect cell. An initial-state shift has no hole, and is that of the depth of r²SCAN's 1s level, for the metals too. A shift with the hole comes from the cost in total energy of taking an electron from one atom's O 1s, In 3d, Ga 2p or Zn 2p shell and out of the cell, while the valence electrons relax, without spin, and the atoms and the other core electrons are held. That cost less the 1s level's depth is set against its mean over eight O, or two atoms of that metal, drawn at random from the perfect cell, and the difference is added to the initial-state shift. A defect's cell is aligned with the perfect one on the levels of the half of the atoms that lie furthest from the defect. The atoms described are any hydroxyl's O, the nearest metal to any H on metal and, where electrons are trapped, the nearby metal or pair of metals whose spheres gain most s electrons in r²SCAN. Beside an H, those must also match the metals that hold the electrons in our DFT code. If that leaves no O or no metal, the most changed one is added, which is that within 4 Å whose 1s level the defect moves most, up or down. In, Ga and Zn count as bonded to O within 2.65, 2.35 and 2.5 Å, and to H within 2.45, 2.2 and 2.25, and H to O within 1.3. An initial-state shift can have the wrong sign beside a defect: in our first 450 or so defects, r²SCAN's hole added 0.4 to 1.0 eV at a hydroxyl, and took 0.3 to 1.0 eV from a metal with trapped electrons, 0.2 ± 0.1 from a hydride's metal and 0.1 ± 0.2 from an O beside a vacancy. Beside a charged defect that was alone, with no free carriers, the shifts would be roughly 0.2 eV higher for each positive charge and lower for each negative one, which can be 100% of them, and that isn't added. The few drawn atoms leave the zero of the shifts with a hole unsure by about 0.04 eV, or 8% of a shift of 0.5 eV. In five defects' cells, a cutoff of 600 eV or four k-points moved r²SCAN's shifts by at most 0.01 eV, or 2% of their mean size. Between gases, such shifts were within about 5% of those of PySCF with all electrons, though each metal had only two or three gases. No larger cell was tried, and no second code has repeated a film. Against hydroxyls' measured O 1s shifts in eight crystalline hydroxides and oxyhydroxides, r²SCAN's were 14% (0.16 eV) off on average, mostly too small, which passes our bar of 25%. LAK's and HSE06's were 12% off. In amorphous InGaZnO₄, ZnGa₂O₄ and ZnAl₂O₄, seven separations of O 1s from a metal's line, less the same in that metal's own oxide, were 92% (0.23 eV) off in r²SCAN, which misses that bar, though the sources themselves scatter by 0.1 to 0.3 eV. The shifts of metal–metal bonds in GaSe and InSe had the right sign and were 33% too small, but are too few for a test. No shift at a vacancy or a hydride was checked. Sites with no such form, which can be most of them, give no value. Two sites that lead to one form count once, and a quantity is over those that have it in all its methods. The methods share their atoms, so they can agree on a difference that is only the sample's scatter."], "members": [{"member": "5.84 g/cm³, cooled at 10 K/ps", "note": "Over 64 values, with a standard error of about 0.12. In 6, the form is shallow in r²SCAN, and may ionise in a larger cell. In 7, the form leaves a lasting rearrangement of the film.", "r²SCAN": 0.38}, {"member": "5.53 g/cm³, cooled at 10 K/ps", "note": "Over 32 values, with a standard error of about 0.21. In 2, the form leaves a lasting rearrangement of the film. In 2, the form is shallow in r²SCAN, and may ionise in a larger cell.", "r²SCAN": -0.09}, {"member": "5.24 g/cm³, cooled at 10 K/ps", "note": "Over 33 values, with a standard error of about 0.21. In 1, the form lies over another that a wider search found at its site. In 3, the form leaves a lasting rearrangement of the film. In 1, the form relaxes to another structure in HSE06.", "r²SCAN": 0.55}, {"member": "4.75 g/cm³, cooled at 10 K/ps", "note": "Over 32 values, with a standard error of about 0.17. In 7, the form leaves a lasting rearrangement of the film. In 1, the form relaxes to another structure in HSE06. In 1, the form lies over another that a wider search found at its site.", "r²SCAN": 0.22}]}]}